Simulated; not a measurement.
{"formula": "CeHS", "space_group": "P6_3/mmc", "property": "band gap and magnetic moments under pressure", "method": {"name": "r²SCAN, from cells of slightly less and more volume with the shape and atoms relaxed, at 0 K", "program": "dft", "known_error": "In our tests of r²SCAN on nine mostly stiff crystals without moments, the gap's dE/d ln V was on average 1.0 eV from the measured one and its dE/dP 7 meV per GPa, though a soft crystal's error per GPa can be many times that, and those tests say nothing of a magnet's slopes."}, "notes": ["The remaining notes are on the crystal's structure and ground state.", "r²SCAN leaves the 4f electron of trivalent Ce at the Fermi level, which can make an insulator a metal. A partly filled 4f shell has several states in r²SCAN, and a calculation can end in one that is up to 0.1 eV per atom above the lowest.", "Beside the open 4f shell of trivalent Ce, Eu or Yb, the gap in r²SCAN usually opens at the 4f levels, and was 4 to 8 times too narrow in our tests on five oxides.", "r²SCAN can choose the wrong magnetic order, or give one to a crystal that really has none."], "caution": "Some of these results are doubtful; see the notes after them.", "structure": {"cell": {"a": 3.987, "c": 7.575}, "sites": [["Ce", "2c", "1/3", "2/3", 0.25], ["H", "2d", "1/3", "2/3", 0.75], ["S", "2a", 0, 0, 0]], "relaxed_in": "r²SCAN", "starting_structure": "a calculated one from the Alexandria database"}, "values": {"gap_slope_with_pressure_meV_per_GPa": -62.9, "gap_slope_with_log_volume_eV": 5.12, "least_direct_gap_slope_with_log_volume_eV": 5.11, "log_moment_slope_with_log_volume": 0.1, "hydrostatic_bulk_modulus_GPa": 81.4}, "ground_state": {"method": "r²SCAN", "program": "dft", "energy_above_hull_meV_per_atom": 0, "band_gap_eV": 0.19, "magnetic_order": "ferromagnetic", "kind_of_order_is_decided_in_this_method": false}, "notes_on_the_results": {"notes": ["With 1% less and more volume (steps of 0.01 in ln V), and the shape and atoms relaxed, in the same magnetic order, the pressure changes by +0.83 and −0.80 GPa, which is a bulk modulus of 81.4 GPa. Each 1% of volume changes a by 0.30% and c by 0.40%.", "The r²SCAN gap changes by −52 meV when squeezed and by +51 meV when stretched, so dE/d ln V is 5.12 eV and dE/dP is −62.9 meV per GPa.", "The least direct gap changes by −52 meV when squeezed and by +50 meV when stretched, so its dE/d ln V is 5.11 eV and its dE/dP is −62.8 meV per GPa.", "The integral of the spin density's size, which is 0.36 μB per atom, changes by −0.09% when squeezed and by +0.10% when stretched, so d ln m/d ln V is 0.10. The net moment doesn't change.", "Its elastic constants didn't settle whether the structure is mechanically stable, and these results are for it with its symmetry kept.", "The remaining notes are on the crystal's structure and ground state.", "The magnetic order is undecided, since the lowest states are too close to rank with confidence.", "The gap depends on the order: in r²SCAN and on the same k-points, another state, with opposed spins and no net moment, has a gap that is 0.23 eV wider.", "A distortion to a lower symmetry strains the crystal by up to 0.4% and shifts atoms by up to 0.02 Å, which is averaged out in the structure that is given."]}, "run_times": {"this_property": ["r²SCAN relaxation in a fixed cell, 6 runs (24 atoms, 96 k-points, spin-polarised): from 52 s to 2.8 min (both of those: 3 steps) on 16 vCPUs, summing to 11 min.", "r²SCAN single point, 3 runs (6 atoms, 400 k-points, spin-polarised): 62 to 68 s each on 4 vCPUs (Intel Xeon), summing to 3.3 min.", "r²SCAN single point with band energies, 3 runs (6 atoms, 400 k-points, spin-polarised): from 10 s (bands at 194 k-points) to 35 s (bands at 210 k-points) on 16 vCPUs, summing to 67 s.", "Together these used 3.5 vCPU-hours."]}}